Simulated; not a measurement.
{"formula": "LiCa2MnH6", "space_group": "Fm-3m", "property": "Bader charges", "method": {"name": "r²SCAN, with Bader's analysis of the density", "program": "our DFT code", "known_error": "In our tests on over 100 crystals, our DFT code's and VASP's mean charges of an element differed by 0.01 e in the median, and by about 0.3 e at most, in perchlorates, where our DFT code's match a calculation with all the electrons."}, "notes": ["A Bader charge is not an oxidation state: in a salt it's usually smaller, and in an alloy it also counts how the atoms share the space.", "Our own script averages the atoms' charges, and gives any maximum of the density on a bond between two like atoms of a non-metal or metalloid to those atoms.", "The remaining notes are on the crystal's structure and ground state.", "The gap in r²SCAN is typically 20 to 30% too narrow, by our tests."], "structure": {"cell": {"a": 7.117}, "sites": [["Li", "4a", 0, 0, 0], ["Ca", "8c", 0.25, 0.25, 0.25], ["Mn", "4b", 0.5, 0.5, 0.5], ["H", "24e", 0.2634, 0, 0]], "relaxed_in": "r²SCAN", "starting_structure": "a calculated one from the Open Quantum Materials Database"}, "values": {"mean_charges_e": {"Li": 0.86, "Ca": 1.43, "Mn": 0.38, "H": -0.68}, "mean_basin_volumes_Å3": {"Li": 3.1, "Ca": 12.7, "Mn": 12.2, "H": 8.2}}, "ground_state": {"method": "r²SCAN", "program": "our DFT code", "energy_above_hull_meV_per_atom": 0, "magnetic_order": "none"}, "run_times": {"this_property": ["Our DFT code, r²SCAN single point with Bader charges (10 atoms, 432 k-points): 6 s on 4 vCPUs (Intel Xeon)."]}}